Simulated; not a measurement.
{"formula": "Zr6CN3", "space_group": "R3", "property": "electric field gradients and quadrupole couplings", "method": {"name": "r²SCAN", "program": "dft", "known_error": "In our tests on 74 crystals, 83 quadrupole couplings of various elements lay typically 10% from the measured ones, and within 25% four times in five, though small ones can be far off."}, "notes": ["The gradients are for atoms at rest. Vzz is the tensor's principal value of largest size. A coupling is the size of eQVzz/h, for the isotope's tabulated quadrupole moment Q (Stone, IAEA, INDC(NDS)-0833, 2021). A site's number counts its element's sites in the structure's order."], "caution": "Some of these results are doubtful; see the notes after them.", "structure": {"cell": {"a": 5.675, "c": 15.818}, "sites": [["Zr", "9b", 0.0003, 0.674, 0], ["Zr", "9b", 0.0043, 0.3251, 0.4993], ["C", "3a", 0, 0, 0.0893], ["N", "3a", 0, 0, 0.4106], ["N", "3a", 0, 0, 0.588], ["N", "3a", 0, 0, 0.911]], "relaxed_in": "r²SCAN", "starting_structure": "a calculated one from the Alexandria database"}, "values": {"sites": {"Zr1": {"Vzz_1e21_V_per_m2": 7.99, "asymmetry": 0.54, "isotope": "91Zr", "quadrupole_coupling_size_MHz": 34.0, "highest_NQR_line_MHz": 9.71}, "Zr2": {"Vzz_1e21_V_per_m2": 8.87, "asymmetry": 0.79, "isotope": "91Zr", "quadrupole_coupling_size_MHz": 37.8, "highest_NQR_line_MHz": 10.3}, "C": {"Vzz_1e21_V_per_m2": 0.06, "asymmetry": 0.0}, "N1": {"Vzz_1e21_V_per_m2": -0.24, "asymmetry": 0.0, "Vzz_axis": "along c", "isotope": "14N", "quadrupole_coupling_size_MHz": 0.118, "highest_NQR_line_MHz": 0.089}, "N2": {"Vzz_1e21_V_per_m2": -0.59, "asymmetry": 0.0, "Vzz_axis": "along c", "isotope": "14N", "quadrupole_coupling_size_MHz": 0.291, "highest_NQR_line_MHz": 0.218}, "N3": {"Vzz_1e21_V_per_m2": -0.34, "asymmetry": 0.0, "Vzz_axis": "along c", "isotope": "14N", "quadrupole_coupling_size_MHz": 0.169, "highest_NQR_line_MHz": 0.127}}}, "ground_state": {"method": "r²SCAN", "program": "dft", "energy_above_hull_meV_per_atom": 86, "magnetic_order": "none"}, "notes_on_the_results": {"notes": ["By Löwdin's projections, N1's p orbital along the axis of Vzz holds 1.39 electrons, and the two across it 1.40 each on average; N2's p orbital along the axis of Vzz holds 1.41 electrons, and the two across it 1.40 each on average; N3's p orbital along the axis of Vzz holds 1.40 electrons, and the two across it 1.40 each on average. These counts move charge from anions to cations, so they compare only between sites with like neighbours, and to about 0.03 electron. In our tests an imbalance of under 0.2 electron followed the gradient poorly.", "At Zr1, Zr2 and C, a coarser mesh of k-points may change the gradient by up to a quarter, or by 0.04 × 10²¹ V/m² where it is small."]}, "run_times": {"this_property": ["r²SCAN single point with electric field gradients, 2 runs (10 atoms): 16 s (11×11×11 k-mesh) and 27 s (2,700 k-points) on 16 vCPUs (AMD EPYC).", "r²SCAN single point (10 atoms, 9×9×9 k-mesh): 13 s on 16 vCPUs (AMD EPYC).", "Together these used 15 vCPU-minutes."]}}